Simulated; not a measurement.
{"formula": "V4MoCr3", "space_group": "Pmmm", "property": "electric field gradients and quadrupole couplings", "method": {"name": "r²SCAN", "program": "dft", "known_error": "In our tests on 74 crystals, none a known magnet or with a U, 83 quadrupole couplings lay typically 10% from the measured ones, but small ones can be far off, and in four salts with nearly degenerate d orbitals Fe's Mössbauer splittings were mostly 1.6 to 3 times too large."}, "notes": ["The gradients are for atoms at rest. Vzz is the tensor's principal value of largest size. A coupling is the size of eQVzz/h, for the isotope's tabulated quadrupole moment Q (Stone, IAEA, INDC(NDS)-0833, 2021). A site's number counts its element's sites in the structure's order.", "The gradients are those of the magnetic state, whose order, uneven filling of the orbitals or slight distortion can give a site a gradient or an asymmetry that the structure's symmetry forbids. Where it makes a site's atoms differ, the largest is given. An NQR line leaves out the hyperfine field of that order, which would split it.", "The remaining notes are on the crystal's structure and ground state.", "r²SCAN puts the magnetic metals Cr, Fe and Co too low in energy beside many of their compounds, so one that has been made can seem unstable, most of all where that element is among its competing phases.", "r²SCAN can give a metal moments that are too large, or that the real one lacks, and can choose the wrong order."], "caution": "Some of these results are doubtful; see the notes after them.", "values": {"sites": {"V1": {"Vzz_1e21_V_per_m2": -0.48, "asymmetry": 0.41, "Vzz_axis": "along b", "isotope": "51V", "quadrupole_coupling_size_MHz": 0.608, "highest_NQR_line_MHz": 0.128}, "V2": {"Vzz_1e21_V_per_m2": -0.38, "asymmetry": 0.26, "Vzz_axis": "along a", "isotope": "51V", "quadrupole_coupling_size_MHz": 0.478, "highest_NQR_line_MHz": 0.102}, "V3": {"Vzz_1e21_V_per_m2": 0.27, "asymmetry": 0.22, "Vzz_axis": "along b", "isotope": "51V", "quadrupole_coupling_size_MHz": 0.338, "highest_NQR_line_MHz": 0.072}, "Mo": {"Vzz_1e21_V_per_m2": -2.63, "asymmetry": 0.72, "isotope": "95Mo", "quadrupole_coupling_size_MHz": 1.4, "highest_NQR_line_MHz": 0.387}, "Cr1": {"Vzz_1e21_V_per_m2": 0.76, "asymmetry": 0.22, "isotope": "53Cr", "quadrupole_coupling_size_MHz": 2.74, "highest_NQR_line_MHz": 1.38}, "Cr2": {"Vzz_1e21_V_per_m2": 0.4, "asymmetry": 0.43, "isotope": "53Cr", "quadrupole_coupling_size_MHz": 1.45, "highest_NQR_line_MHz": 0.749}}}, "structure": {"cell": {"a": 2.97, "b": 4.187, "c": 8.454}, "sites": [["V", "1a", 0, 0, 0], ["V", "1c", 0, 0, 0.5], ["V", "2r", 0, 0.5, 0.2582], ["Mo", "1f", 0.5, 0.5, 0], ["Cr", "1h", 0.5, 0.5, 0.5], ["Cr", "2s", 0.5, 0, 0.2578]], "relaxed_in": "r²SCAN", "starting_structure": "a calculated one from the Alexandria database"}, "ground_state": {"method": "r²SCAN", "program": "dft", "energy_above_hull_meV_per_atom": 56, "magnetic_order": "ferrimagnetic"}, "notes_on_the_results": {"notes": ["By Löwdin's projections, V1's d orbitals hold 3.93 electrons, and dxy + dx²−y² − (dxz + dyz)/2 − dz² is −0.10, with z along the axis of Vzz; V2's d orbitals hold 3.92 electrons, and dxy + dx²−y² − (dxz + dyz)/2 − dz² is −0.02, with z along the axis of Vzz; V3's d orbitals hold 3.93 electrons, and dxy + dx²−y² − (dxz + dyz)/2 − dz² is 0.00, with z along the axis of Vzz. These counts move charge from anions to cations, so they compare only between sites with like neighbours, and to about 0.03 electron. A positive imbalance makes Vzz more positive, but uneven p orbitals, which aren't counted, often outweigh it.", "At Mo, Cr1 and Cr2, a coarser mesh of k-points may change the gradient by up to a quarter, or by 0.04 × 10²¹ V/m² where it is small."]}, "run_times": {"this_property": ["r²SCAN single point with electric field gradients, 2 runs (8 atoms, spin-polarised): 72 s (1,760 k-points) and 2.1 min (3,640 k-points) on 16 vCPUs (AMD EPYC).", "r²SCAN single point (8 atoms, 840 k-points, spin-polarised): 41 s on 16 vCPUs (AMD EPYC).", "Together these used 64 vCPU-minutes."]}}